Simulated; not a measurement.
{"formula": "La4Zn3Sn", "space_group": "R-3m", "property": "plasma frequency and Fermi velocity", "method": {"name": "r²SCAN", "program": "The DFT code and BoltzTraP2 26.3.1", "known_error": "In our tests on 28 metals, its plasma frequencies missed the measured ones by 13% in the median and were mostly too high, most of all in the magnets Fe and FeSn, at 1.7 and 2.6 times the measured."}, "notes": ["BoltzTraP2 interpolated the bands from 1794 irreducible k-points. The sums over the Fermi surface are at 300 K, without spin–orbit coupling. The plasma frequency is Drude's, unscreened. All electrons are taken to have one mean free path λ, which isn't calculated. Correlations that make electrons heavier are left out."], "structure": {"cell": {"a": 5.373, "c": 26.734}, "sites": [["La", "6c", 0, 0, 0.121], ["La", "6c", 0, 0, 0.3704], ["Zn", "3a", 0, 0, 0], ["Zn", "6c", 0, 0, 0.2537], ["Sn", "3b", 0, 0, 0.5]], "relaxed_in": "r²SCAN", "starting_structure": "a calculated one from the Alexandria database"}, "values": {"plasma_frequency_eV": 2.94, "rms_fermi_velocity_1e5_m_per_s": 2.82, "resistivity_times_mean_free_path_1e-16_ohm_m2": 19.5, "lowest_plasma_frequency_eV": 2.47, "highest_plasma_frequency_eV": 3.15, "resistivity_times_mean_free_path_along_best_axis_1e-16_ohm_m2": 17.4, "resistivity_times_mean_free_path_along_worst_axis_1e-16_ohm_m2": 25.9}, "ground_state": {"method": "r²SCAN", "program": "dft", "energy_above_hull_meV_per_atom": 53, "magnetic_order": "none"}, "notes_on_the_results": {"notes": ["The plasma frequency is 3.15 eV in the ab plane and 2.47 along c, with a root mean square of 2.94. On their own k-mesh, these sums have 1.16 states per eV and atom at the Fermi level.", "The resistivity times λ is 17.4 × 10⁻¹⁶ Ω m² in the ab plane and 25.9 along c, with a harmonic mean of 19.5."]}, "run_times": {"this_property": ["r²SCAN single point with band energies (8 atoms, 242 k-points, bands at 48 k-points): 17 s on 4 vCPUs (AMD EPYC).", "r²SCAN single point with band energies, 8 runs (8 atoms, 242 k-points): from 10 s (bands at 98 k-points) to 63 s (bands at 1,794 k-points) on 16 vCPUs (AMD EPYC), summing to 3.5 min.", "BoltzTraP2, band interpolation and Boltzmann transport, 5 runs (8 atoms, 7 bands): from 4 s (48 irreducible k-points) to 20 s (1,794 irreducible k-points) on 4 vCPUs (AMD EPYC), summing to 40 s.", "Together these used 59 vCPU-minutes."]}}